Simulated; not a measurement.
{"formula": "SrSnO3", "space_group": "I4/mcm", "property": "point defect", "of": {"defect": "N on O's site", "site": ["O", "4a", 0, 0, 0.25]}, "method": {"name": "r²SCAN supercell at one k-point, searched from several starting structures in PBEsol, corrected for its size, and set against HSE06's band edges", "program": "VASP 6.6.1, with our DFT code for the band edges and the permittivity, and pydefect 0.10.1 for the correction", "known_error": "Twenty-four acceptors' levels were 0.26 eV from measured ones on average, and mostly too deep; formation energies were 0.5 eV off for Schottky and Frenkel pairs, nearly all in halides, and a like calculation of neutral oxygen vacancies was 0.8 eV off."}, "notes": ["The remaining notes are on the crystal's structure and ground state.", "A real form can lie above another if it is made at high pressure or temperature. DFT can also misrank two forms, as r²SCAN puts rutile above anatase, and hcp Co above bcc.", "The gap in r²SCAN is typically 20 to 30% too narrow, by our tests."], "values": {"host_band_gap_eV": 3.48, "stable_charges": [3, 2, 1, 0, -1], "transition_levels": [{"charges": "+3/+2", "above_valence_band_eV": 0.92, "below_conduction_band_eV": 2.56}, {"charges": "+2/+1", "above_valence_band_eV": 1.07, "below_conduction_band_eV": 2.41}, {"charges": "+1/0", "above_valence_band_eV": 1.35, "below_conduction_band_eV": 2.13}, {"charges": "0/-1", "above_valence_band_eV": 2.32, "below_conduction_band_eV": 1.16}], "formation_energy_with_fermi_level_at_valence_band_top_eV": {"+3": -0.34, "+2": 0.57, "+1": 1.64, "0": 3.0, "-1": 5.31}, "formation_energy_with_fermi_level_in_mid_gap_eV": 3.0, "growth_for_these_energies": {"favours_the_defect": "most", "chemical_potentials_from_elements_at_0_K_eV": {"N": -1.03, "O": -3.12}, "in_equilibrium_with": ["N₂ gas at 1000 K and 1 bar", "elemental Sn", "solid Sr₃Sn₂O₇ from the Materials Project"]}, "unpaired_electrons": {"+3": 2, "+2": 1, "+1": 2, "0": 1, "-1": 0}, "capture_of_a_carrier": {"charge_before": -1, "captures": "hole", "zero_phonon_line_eV": 2.32, "relaxation_energy_eV": 1.04, "mean_phonon_energy_meV": 46, "huang_rhys_factor": 22.3, "classical_barrier_to_nonradiative_capture_eV": 0.4, "emission_peak_if_radiative_eV": 1.28, "emission_width_at_300_K_eV": 0.61}}, "structure": {"cell": {"a": 5.675, "c": 8.225}, "sites": [["Sr", "4b", 0, 0.5, 0.25], ["Sn", "4c", 0, 0, 0], ["O", "4a", 0, 0, 0.25], ["O", "8h", 0.1979, 0.6979, 0]], "relaxed_in": "r²SCAN", "starting_structure": "a calculated one from the Materials Project"}, "ground_state": {"method": "r²SCAN", "program": "our DFT code", "energy_above_hull_meV_per_atom": 7, "magnetic_order": "none"}, "notes_on_the_results": {"notes": ["Charges from +3 to −1 were calculated, in a supercell of 60 atoms whose images lie 9.9 Å apart. There, at one mean-value k-point, away from Γ, VASP relaxed 16 defect structures with PBEsol, and then, with r²SCAN, the best at each charge that the defect held. A relaxation stops, often at its first step in the second functional, once it is predicted to gain under 4 meV more in the first or 8 meV in the second, and that gain is counted. One that runs out of steps may have up to 50 meV left. The size correction (after Kumagai and Oba) uses a static permittivity of 15.2 to 18.8 by axis. Of two sites it is on the one that is lowest at a charge of −1, by 0.04 eV in PBEsol. Its other charges were started only there, and on another site its levels may differ.", "Aligned by the mean electrostatic potential, HSE06's valence-band top lies 0.82 eV below r²SCAN's, and its conduction-band bottom 0.09 eV above r²SCAN's, whose gap is 2.57 eV with the supercell's settings. These values leave out spin–orbit coupling, which hardly changes the ground state's gap. Unless it is said below, a deep level stays put while those edges move, so its depth changes by that edge's shift.", "At a charge of −1, it has 2 Sn at 2.02 Å and 4 Sr at 2.59 to 2.98 Å, where O had 2 Sn at 2.06 Å and 4 Sr at 2.84 Å. At a charge of 0, with one unpaired electron and 77% of the atoms' spin on one N, it has 2 Sn at 2.11 Å and 4 Sr at 2.72 to 3.00 Å, where O had 2 Sn at 2.06 Å and 4 Sr at 2.84 Å. At a charge of +1, with two unpaired electrons and 73% of the atoms' spin on one N, it has 2 Sn at 2.18 Å and 4 Sr at 2.87 to 3.05 Å, where O had 2 Sn at 2.06 Å and 4 Sr at 2.84 Å. At a charge of +2, with one unpaired electron and 87% of the atoms' spin on one N and one O, it has 1 O at 1.39 Å, 2 Sn at 2.16 to 2.20 Å and 3 Sr at 2.82 to 3.03 Å, where O had 2 Sn at 2.06 Å and 4 Sr at 2.84 Å (of which 1 Sr is now 3.05 Å away), and one O atom has moved 1.6 Å towards the defect's site. At a charge of +3, with two unpaired electrons and 85% of the atoms' spin on one N and one O, it has 1 O at 1.28 Å and 2 Sr at 2.92 Å, where O had 2 Sn at 2.06 Å and 4 Sr at 2.84 Å (of which 2 Sr are now 3.06 to 3.23 Å away and 2 Sn are now 2.28 to 2.33 Å away), and one O atom has moved 1.6 Å towards the defect's site.", "At a charge of −1 the defect can capture a hole from the valence-band top, which frees 2.32 eV. The atoms then move, by 2.7 amu^½ Å in mass-weighted distance, and give 1.04 eV to phonons, so the emission peaks at 1.28 eV. Of that relaxation, 0.41 eV is the correction for the cell's size, mostly for the ions' polarisation beyond it. The motion and its forces are only those within the cell. By the forces that set off that motion, the phonons' mean energy is 46 meV, and so the Huang–Rhys factor is 22. That makes the band 0.52 eV wide at half its height in the cold, and 0.61 eV at 300 K. The two states' parabolas cross 0.40 eV up, which is the classical barrier to capture without light. Any error in HSE06's gap passes into these energies. Stiff modes rule the phonons' mean energy, so the Huang–Rhys factor is a lower bound. The hole is taken from its band's edge, though by this method it first traps itself in this crystal, by 0.48 eV, which would lower the zero-phonon line by as much. In our tests in GaN, this method's emission peaks were 0.15 to 0.9 eV too low.", "N₂ and O₂ are taken as no richer than at 1000 K and 1 bar, and all else is at 0 K. With the Fermi level less than 0.11 eV above the valence-band top its energy is below zero, so it would form until it had pushed the Fermi level back.", "The charge +2 is stable by only 0.08 eV, which is within this method's error, so it may not be stable at all. Each charge's spin was chosen in PBEsol, at a k-point that splits degenerate levels, so a higher one may be the true one. Only the nearest neighbours are listed, so longer bonds may be left out. HSE06 often makes so wide a gap too narrow, by a few tenths of an eV or, in the widest, by over 2 eV, so levels may lie further from one edge or both than is given, and one just inside the true gap may be missed. The edges' error also passes into the formation energies of charged states, and of those with a shallow or localised carrier.", "The remaining notes are on the crystal's structure and ground state.", "The crystal lies 7 meV per atom above another structure of this formula, a measured one (COD 9014162) in space group Pnma."]}, "run_times": {"this_property": ["Our DFT code, HSE06 single point with band energies (10 atoms, 75 k-points, bands at 3 k-points): 27 s on 16 vCPUs (AMD EPYC).", "Our DFT code, r²SCAN single point with band energies (10 atoms, 5×5×5 k-mesh, bands at 4 k-points): 6 s on 4 vCPUs (AMD EPYC).", "Our DFT code, r²SCAN DFPT Γ-point phonons, permittivity and Born charges with their ground state (10 atoms, 5×5×5 k-mesh, further k-points of its own for the field's response): 19 s on 16 vCPUs (AMD EPYC).", "pydefect, finite-size charge corrections, 19 runs: 2 to 3 s each on 4 vCPUs (AMD EPYC), summing to 52 s.", "Its runs, timed or not, include those on the perfect crystal, and any on an element, but not those behind its hull of competing phases."]}}